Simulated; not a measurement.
{"material": "amorphous Hf₆₇Si₂₅La₈ oxide", "family": "amorphous high-κ oxides", "design": {"base": "Hf", "second": "La", "second_percent": 8, "third": "Si", "third_percent": 25, "fourth": null, "fourth_percent": 0, "nitrogen": 0}, "nominal_atomic_percent": {"Hf": 22.64, "La": 2.7, "O": 66.22, "Si": 8.45}, "method": "One cell of this glass, which learned potentials quenched from the melt and DFT then relaxed. One cell's values scatter about the glass's. Springs kept the hot anions from pairing. So fast a quench leaves more disorder than a real glass has, and the composition may really crystallise or unmix. VASP then calculated the cells in r²SCAN+rVV10 at one k-point, without spin. A cell counts as relaxed if no force is over 0.15 eV/Å. A learned potential proposes how the ions follow a strain or a field, and directions in which it slides are pinned. That can leave one cell's modulus a fifth too high. The moduli are Voigt's averages, an upper bound. Neighbours are counted within 1.32 times the cation's usual distance to its three nearest anions, and their means are over the cations. The mean bond length averages each kind of bond's median. The formation energy is from the elements' crystals and molecules, whose runs had their own cutoff and k-meshes, with no correction. The electrons' responses are plain r²SCAN's. The spectrum is of independent electrons on a finer mesh, with the empty bands raised by HSE06's shift. Tauc's line is fitted where α is 30,000 to 200,000 per cm, and no gap is given where it ends well below the cells' lowest transitions. The index is at 633 nm, from ε∞ in a finite field, with that spectrum's dispersion.", "check_against_measurements": {"summary": "Against measurements on dense films and bulk glasses of oxides and oxynitrides, this method's mean error, and its root-mean-square error in a change, were: density 1% low and 5% (45 cases); Young's modulus 18% low and 21% (29 cases); index 1% high and 3% (34 cases); dielectric constant κ 3% low and 37% (76 cases); Tauc gap 13% low and 23% (31 cases, and 1 with no value). Over amorphous materials of all sorts, they were 1% high and 2% for 50 bond lengths, and 1% high and 13% for 53 coordination numbers. No formation energy or thermal conductivity was compared.", "properties": {"density": {"bar": "met", "least_change_taken_as_resolved": "12%"}, "Young's modulus": {"bar": "missed, with an error in a change of 21% (23% among films), against a bar of 11% and 64% for predicting no change", "least_change_taken_as_resolved": "26%"}, "refractive index": {"bar": "missed, with an error in a change of 4.1% among films, against a bar of 3.5% and 19% for predicting no change", "least_change_taken_as_resolved": "7%"}, "dielectric constant κ": {"bar": "missed, with an error in a change of 37% (45% among films), against a bar of 15% and 90% for predicting no change", "least_change_taken_as_resolved": "57%"}, "Tauc gap": {"bar": "missed, with an error in a change of 23%, against a bar of 9% and 39% for predicting no change", "least_change_taken_as_resolved": "26%"}, "mean bond length": {"bar": "missed, with an error in a change of 2.7% among films, against a bar of 2% and 22% for predicting no change", "least_change_taken_as_resolved": "4%"}, "mean coordination number": {"bar": "missed, with an error in a change of 13% (15% among films), against a bar of 10% and 69% for predicting no change", "least_change_taken_as_resolved": "17%"}}}, "atoms_in_the_cell": {"Hf": 23, "La": 2, "O": 65, "Si": 8}, "density_g_per_cm3": 7.404, "youngs_modulus_gpa": 115.512, "mean_coordination": 5.636, "mean_bond_length_angstrom": 2.046, "formation_energy_ev_per_atom": -3.513, "static_dielectric_constant": 15.086, "refractive_index": 1.94, "tauc_gap_ev": 5.772, "bulk_modulus_gpa": 95.622, "shear_modulus_gpa": 44.473, "electronic_dielectric_constant": 3.67, "hse06_gap_between_levels_at_gamma_ev": 5.535, "failures": [], "structure_from_the_learned_potential": {"cubic_cell_side_angstrom": 10.854, "positions_angstrom": {"Hf": [[1.942, 6.178, 4.536], [4.281, 10.16, 2.712], [0.812, 8.955, 2.767], [2.476, 9.838, 9.079], [6.597, 2.924, 5.829], [1.7, 1.441, 2.522], [7.573, 0.471, 8.784], [3.857, 7.585, 1.062], [10.069, 9.315, 8.252], [3.174, 2.952, 5.701], [1.945, 6.549, 7.518], [4.835, 2.362, 3.102], [9.767, 5.136, 5.607], [10.814, 1.434, 6.793], [2.102, 9.855, 5.688], [9.255, 9.938, 4.765], [10.218, 3.992, 8.748], [4.333, 2.127, 9.292], [7.966, 7.478, 3.161], [8.646, 2.454, 3.344], [5.188, 5.503, 3.585], [5.113, 0.22, 6.63], [0.56, 6.043, 10.828]], "La": [[5.952, 8.019, 8.929], [7.441, 4.853, 0.608]], "O": [[10.596, 3.434, 6.784], [6.982, 1.145, 6.737], [0.475, 6.303, 6.164], [9.904, 1.323, 0.209], [1.512, 1.888, 0.595], [1.314, 8.193, 8.45], [0.869, 7.129, 3.317], [5.297, 8.603, 1.933], [2.375, 10.55, 3.744], [2.5, 7.812, 5.745], [7.077, 5.957, 9.196], [9.196, 9.694, 0.542], [6.728, 6.033, 2.491], [4.998, 3.896, 4.838], [5.066, 6.27, 10.761], [0.813, 10.347, 7.213], [2.615, 6.186, 10.796], [6.544, 4.525, 7.023], [6.002, 9.086, 6.72], [8.776, 6.457, 4.553], [3.823, 6.436, 8.429], [4.57, 1.346, 5.0], [0.433, 4.706, 4.18], [8.425, 3.568, 5.166], [7.426, 0.508, 10.741], [5.83, 7.073, 4.807], [3.502, 6.379, 3.051], [0.219, 7.853, 0.929], [2.709, 9.024, 1.838], [0.68, 10.51, 9.89], [5.13, 4.046, 2.178], [0.37, 9.507, 4.713], [3.831, 8.771, 10.161], [9.048, 5.394, 7.533], [2.885, 0.898, 9.454], [9.309, 8.998, 6.493], [7.305, 9.106, 4.355], [0.3, 10.795, 1.969], [0.933, 5.358, 8.869], [5.888, 0.643, 2.1], [9.182, 4.358, 2.57], [4.486, 2.332, 7.247], [7.61, 2.608, 1.518], [7.874, 9.413, 8.808], [0.385, 2.235, 9.004], [8.786, 0.52, 2.657], [5.505, 0.357, 8.674], [2.8, 2.842, 3.679], [3.799, 4.039, 9.596], [1.823, 1.49, 5.986], [9.807, 7.745, 9.658], [9.659, 1.029, 5.178], [9.477, 0.49, 8.096], [3.447, 10.062, 7.266], [0.833, 4.86, 1.549], [4.729, 9.626, 4.671], [5.61, 2.31, 10.805], [3.599, 1.099, 1.982], [10.844, 2.571, 2.901], [8.15, 3.48, 8.9], [9.531, 8.796, 3.057], [6.756, 2.202, 3.939], [8.477, 7.197, 1.104], [2.693, 4.884, 6.079], [9.798, 4.905, 10.507]], "Si": [[3.86, 5.603, 9.84], [6.632, 1.455, 0.884], [0.54, 1.258, 10.325], [5.946, 8.621, 5.166], [7.609, 4.867, 8.151], [10.796, 4.208, 2.696], [9.64, 0.172, 1.329], [9.541, 8.152, 0.346]]}}, "structure_relaxed_by_dft": {"cubic_cell_side_angstrom": 10.82, "positions_angstrom": {"Hf": [[1.929, 6.16, 4.512], [4.273, 10.117, 2.704], [0.809, 8.947, 2.751], [2.473, 9.787, 9.059], [6.563, 2.907, 5.827], [1.702, 1.437, 2.5], [7.569, 0.496, 8.751], [3.851, 7.519, 1.103], [10.043, 9.288, 8.235], [3.158, 2.937, 5.677], [1.95, 6.531, 7.478], [4.828, 2.347, 3.082], [9.728, 5.137, 5.575], [10.789, 1.428, 6.762], [2.098, 9.853, 5.663], [9.213, 9.927, 4.735], [10.19, 3.967, 8.704], [4.316, 2.102, 9.276], [7.902, 7.489, 3.141], [8.636, 2.445, 3.368], [5.173, 5.475, 3.59], [5.092, 0.214, 6.619], [0.539, 6.045, 10.751]], "La": [[5.947, 8.002, 8.95], [7.418, 4.822, 0.62]], "O": [[10.589, 3.423, 6.738], [6.966, 1.124, 6.723], [0.471, 6.289, 6.139], [9.887, 1.34, 0.172], [1.518, 1.908, 0.582], [1.307, 8.156, 8.456], [0.841, 7.127, 3.331], [5.311, 8.542, 1.965], [2.367, 10.504, 3.697], [2.485, 7.796, 5.733], [7.061, 5.925, 9.186], [9.172, 9.673, 0.517], [6.727, 5.977, 2.519], [4.972, 3.868, 4.826], [5.054, 6.229, 10.747], [0.82, 10.308, 7.206], [2.598, 6.179, 10.758], [6.494, 4.536, 6.99], [5.984, 9.049, 6.733], [8.73, 6.464, 4.532], [3.821, 6.409, 8.399], [4.554, 1.334, 4.983], [0.436, 4.688, 4.165], [8.384, 3.57, 5.171], [7.43, 0.509, 10.72], [5.788, 7.049, 4.804], [3.496, 6.368, 3.016], [0.209, 7.832, 0.944], [2.708, 8.984, 1.812], [0.67, 10.459, 9.857], [5.098, 4.043, 2.17], [0.363, 9.54, 4.689], [3.848, 8.741, 10.133], [9.015, 5.366, 7.507], [2.842, 0.899, 9.416], [9.284, 8.996, 6.468], [7.26, 9.104, 4.363], [0.3, 10.773, 1.939], [0.927, 5.328, 8.815], [5.883, 0.616, 2.114], [9.149, 4.35, 2.576], [4.47, 2.32, 7.223], [7.592, 2.592, 1.538], [7.882, 9.396, 8.806], [0.41, 2.216, 8.932], [8.764, 0.521, 2.641], [5.496, 0.372, 8.668], [2.796, 2.835, 3.661], [3.783, 4.014, 9.573], [1.832, 1.428, 5.928], [9.798, 7.68, 9.638], [9.605, 1.065, 5.145], [9.458, 0.505, 8.061], [3.435, 10.031, 7.257], [0.83, 4.887, 1.535], [4.688, 9.59, 4.686], [5.582, 2.288, 10.802], [3.598, 1.084, 1.959], [0.0, 2.568, 2.877], [8.105, 3.428, 8.834], [9.488, 8.776, 3.04], [6.735, 2.191, 3.942], [8.412, 7.193, 1.093], [2.689, 4.873, 6.055], [9.766, 4.859, 10.469]], "Si": [[3.844, 5.581, 9.814], [6.623, 1.438, 0.898], [0.57, 1.253, 10.267], [5.914, 8.594, 5.178], [7.571, 4.841, 8.12], [10.767, 4.208, 2.67], [9.604, 0.195, 1.295], [9.505, 8.13, 0.349]]}}, "run_times": ["melt and quench on the learned potential PET-MAD-S 1.6 (with VASP's single points, to correct its pressure), 6 runs (98 to 101 atoms): 4,155 to 7,763 s each on 4 vCPUs (AMD EPYC, Intel Xeon).", "r²SCAN+rVV10 relaxation in VASP, 6 runs (98 to 101 atoms): 459 to 1,752 s each on 16 vCPUs (AMD EPYC, Intel Xeon).", "r²SCAN response to a field in VASP, 4 runs (98 to 101 atoms): 1,023 to 2,203 s each on 16 vCPUs (AMD EPYC, Intel Xeon).", "r²SCAN+rVV10 force constants in VASP, 4 runs (98 to 101 atoms): 861 to 1,756 s each on 16 vCPUs (AMD EPYC, Intel Xeon).", "r²SCAN+rVV10 elastic constants in VASP, 5 runs (98 to 101 atoms): 1,393 to 2,506 s each on 16 vCPUs (AMD EPYC).", "HSE06 levels in VASP, 4 runs (98 to 101 atoms): 276 to 369 s each on 16 vCPUs (AMD EPYC, Intel Xeon).", "r²SCAN optical spectrum in VASP, 4 runs (98 to 101 atoms): 641 to 1,029 s each on 16 vCPUs (AMD EPYC).", "r²SCAN+rVV10 elastic constants in VASP, with no result: 1,231 s on 16 vCPUs (AMD EPYC)."]}